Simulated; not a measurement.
{"formula": "Sr3DyRhO6", "space_group": "R-3c", "property": "infrared spectrum", "method": {"name": "r²SCAN, from the harmonic vibrations at Γ and the Born charges", "program": "our DFT code", "known_error": "In our tests of r²SCAN on 200 measured infrared and Raman lines of 41 crystals, half of the frequencies were within 1.6% and nine in ten within 7%, soft ones worst, but no intensity was compared with a measurement; none of those tests used our PAW files with 4f in the core."}, "notes": ["By symmetry, the optical modes are 4A1g + 10Eg, seen in Raman spectra alone; 6A2u + 11Eu, seen in infrared spectra alone; and 5A1u + 6A2g, seen in neither.", "Only a few kinds of bond are examined in naming a mode's motion, so it may also stretch others.", "The lines are at their harmonic, transverse frequencies. Stability away from Γ wasn't calculated. Intensities are areas, averaged over directions and for a mole of the formula as it's written. A relative one has the largest as 100, and is null where symmetry forbids the line. Brackets give the direction of the field that is absorbed. Only the main shares of the kinetic energy are given.", "The remaining notes are on the crystal's structure and ground state.", "Dy is calculated as trivalent, with its 4f electrons held in the core, so their moment and levels are left out. Its PAW file is pslibrary's, regenerated with an added f projector that was set by agreement with VASP.", "The gap in r²SCAN is usually too narrow, but the 4f levels that are left out, above all Pr's and Tb's, can really lie inside a wide gap, and make the real one narrower still."], "caution": "Some of these results are doubtful; see the notes after them.", "values": {"infrared_active_lines": 17, "strongest_line_cm-1": 486, "its_intensity_km_per_mol": 1438, "total_intensity_km_per_mol": 6449, "highest_polar_longitudinal_frequency_cm-1": 598, "lines": [{"frequency_cm-1": 95, "symmetry": "Eg", "relative_intensity": null, "raman_active": true, "kinetic_energy": "Dy 64%, Sr 28%"}, {"frequency_cm-1": 112, "symmetry": "A2g", "relative_intensity": null, "raman_active": false, "kinetic_energy": "Sr 76%, Dy 22%"}, {"frequency_cm-1": 114, "symmetry": "A2u (∥ c)", "relative_intensity": 0, "raman_active": false, "kinetic_energy": "Sr 77%, Dy 21%"}, {"frequency_cm-1": 119, "symmetry": "Eg", "relative_intensity": null, "raman_active": true, "kinetic_energy": "Sr 91%"}, {"frequency_cm-1": 122, "symmetry": "A1g", "relative_intensity": null, "raman_active": true, "kinetic_energy": "Sr 99%"}, {"frequency_cm-1": 125, "symmetry": "Eu (⊥ c)", "relative_intensity": 0, "raman_active": false, "kinetic_energy": "Sr 96%"}, {"frequency_cm-1": 132, "symmetry": "A2u (∥ c)", "relative_intensity": 3, "raman_active": false, "kinetic_energy": "Sr 74%"}, {"frequency_cm-1": 142, "symmetry": "A2g", "relative_intensity": null, "raman_active": false, "kinetic_energy": "Sr 71%, Dy 24%"}, {"frequency_cm-1": 145, "symmetry": "Eu (⊥ c)", "relative_intensity": 1, "raman_active": false, "kinetic_energy": "Rh 44%, Sr 29%, O 20%"}, {"frequency_cm-1": 154, "symmetry": "Eg", "relative_intensity": null, "raman_active": true, "kinetic_energy": "Sr 94%"}, {"frequency_cm-1": 161, "symmetry": "Eu (⊥ c)", "relative_intensity": 3, "raman_active": false, "kinetic_energy": "Dy 41%, Sr 28%, Rh 20%"}, {"frequency_cm-1": 168, "symmetry": "Eu (⊥ c)", "relative_intensity": 57, "raman_active": false, "kinetic_energy": "Sr 47%, Rh 34%, O 17%"}, {"frequency_cm-1": 169, "symmetry": "A1u", "relative_intensity": null, "raman_active": false, "kinetic_energy": "Sr 96%"}, {"frequency_cm-1": 186, "symmetry": "A2g", "relative_intensity": null, "raman_active": false, "kinetic_energy": "O 47%, Dy 31%, Sr 22%"}, {"frequency_cm-1": 187, "symmetry": "Eu (⊥ c)", "relative_intensity": 19, "raman_active": false, "kinetic_energy": "Sr 56%, Rh 18%, Dy 17%"}, {"frequency_cm-1": 200, "symmetry": "Eg", "relative_intensity": null, "raman_active": true, "kinetic_energy": "Sr 85%"}, {"frequency_cm-1": 211, "symmetry": "A2g", "relative_intensity": null, "raman_active": false, "kinetic_energy": "O 58%, Sr 30%"}, {"frequency_cm-1": 218, "symmetry": "A1g", "relative_intensity": null, "raman_active": true, "kinetic_energy": "O 100%"}, {"frequency_cm-1": 224, "symmetry": "A1u", "relative_intensity": null, "raman_active": false, "kinetic_energy": "Rh 74%, O 23%"}, {"frequency_cm-1": 225, "symmetry": "A2u (∥ c)", "relative_intensity": 58, "raman_active": false, "kinetic_energy": "Dy 34%, Rh 32%, O 29%"}, {"frequency_cm-1": 247, "symmetry": "A2u (∥ c)", "relative_intensity": 4, "raman_active": false, "kinetic_energy": "O 93%"}, {"frequency_cm-1": 260, "symmetry": "Eg", "relative_intensity": null, "raman_active": true, "kinetic_energy": "O 96%"}, {"frequency_cm-1": 288, "symmetry": "A1u", "relative_intensity": null, "raman_active": false, "kinetic_energy": "O 96%"}, {"frequency_cm-1": 306, "symmetry": "Eu (⊥ c)", "relative_intensity": 6, "raman_active": false, "kinetic_energy": "O 88%"}, {"frequency_cm-1": 316, "symmetry": "Eg", "relative_intensity": null, "raman_active": true, "kinetic_energy": "O 91%"}, {"frequency_cm-1": 345, "symmetry": "Eu (⊥ c)", "relative_intensity": 12, "raman_active": false, "kinetic_energy": "O 86%"}, {"frequency_cm-1": 369, "symmetry": "Eg", "relative_intensity": null, "raman_active": true, "kinetic_energy": "O 95%"}, {"frequency_cm-1": 380, "symmetry": "Eu (⊥ c)", "relative_intensity": 0, "raman_active": false, "kinetic_energy": "O 89%"}, {"frequency_cm-1": 388, "symmetry": "Eg", "relative_intensity": null, "raman_active": true, "kinetic_energy": "O 99%"}, {"frequency_cm-1": 389, "symmetry": "A2g", "relative_intensity": null, "raman_active": false, "kinetic_energy": "O 89%"}, {"frequency_cm-1": 398, "symmetry": "A2u (∥ c)", "relative_intensity": 98, "raman_active": false, "kinetic_energy": "O 76%, Rh 22%"}, {"frequency_cm-1": 412, "symmetry": "Eu (⊥ c)", "relative_intensity": 10, "raman_active": false, "kinetic_energy": "O 97%"}, {"frequency_cm-1": 453, "symmetry": "A2u (∥ c)", "relative_intensity": 28, "raman_active": false, "kinetic_energy": "O 83%", "motion": "stretches Rh–O"}, {"frequency_cm-1": 482, "symmetry": "A1u", "relative_intensity": null, "raman_active": false, "kinetic_energy": "O 80%, Rh 20%", "motion": "stretches Rh–O"}, {"frequency_cm-1": 486, "symmetry": "A1g", "relative_intensity": null, "raman_active": true, "kinetic_energy": "O 100%"}, {"frequency_cm-1": 486, "symmetry": "Eu (⊥ c)", "relative_intensity": 100, "raman_active": false, "kinetic_energy": "O 80%, Rh 19%", "motion": "stretches Rh–O"}, {"frequency_cm-1": 518, "symmetry": "Eg", "relative_intensity": null, "raman_active": true, "kinetic_energy": "O 100%", "motion": "stretches Rh–O"}, {"frequency_cm-1": 527, "symmetry": "Eu (⊥ c)", "relative_intensity": 48, "raman_active": false, "kinetic_energy": "O 86%", "motion": "stretches Rh–O"}, {"frequency_cm-1": 536, "symmetry": "Eg", "relative_intensity": null, "raman_active": true, "kinetic_energy": "O 99%", "motion": "stretches Rh–O"}, {"frequency_cm-1": 537, "symmetry": "A1u", "relative_intensity": null, "raman_active": false, "kinetic_energy": "O 100%"}, {"frequency_cm-1": 550, "symmetry": "A2g", "relative_intensity": null, "raman_active": false, "kinetic_energy": "O 100%", "motion": "stretches Rh–O"}, {"frequency_cm-1": 581, "symmetry": "A1g", "relative_intensity": null, "raman_active": true, "kinetic_energy": "O 100%", "motion": "stretches Rh–O"}]}, "structure": {"cell": {"a": 9.777, "c": 11.318}, "sites": [["Sr", "18e", 0.3695, 0, 0.25], ["Dy", "6a", 0, 0, 0.25], ["Rh", "6b", 0, 0, 0], ["O", "36f", 0.0224, 0.1789, 0.3876]], "relaxed_in": "r²SCAN", "starting_structure": "a calculated one from the Materials Project"}, "ground_state": {"method": "r²SCAN", "program": "our DFT code", "energy_above_hull_meV_per_atom": 0, "magnetic_order_without_4f_moments": "none"}, "notes_on_the_results": {"notes": ["The second strongest line, at 398 cm⁻¹, is 98% as strong as the strongest, so a small error could make them change places.", "The Born charges, as means over directions and each element's atoms, are 2.63 for Sr, 3.55 for Dy, 1.41 for Rh and −2.14 for O. A line's dipole needn't follow from the mean Born charges, since their principal values run from 2.23 to 6.19 for Dy and from −2.89 to −1.48 for O."]}, "run_times": {"this_property": ["Our DFT code, r²SCAN DFPT Γ-point phonons, permittivity and Born charges with their ground state (22 atoms, 54 k-points, 96-point k-mesh for the field's response in a reduced basis): 6.0 min on 16 vCPUs (AMD EPYC)."]}}